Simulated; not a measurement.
{"formula": "AgCl", "space_group": "Fm-3m", "property": "sound speeds, the Debye temperature, and rough estimates of the thermal conductivity", "method": {"name": "Christoffel's equation for sound, starting from the crystal as relaxed in r²SCAN", "program": "VASP 6.6.1", "run_in": "r²SCAN", "by_quantity": ["Debye temperature, longitudinal speed of sound, transverse speed of sound: r²SCAN, from the elastic constants"], "in_general": "The elastic constants, from strained cells in the ground state's own method, give the speeds and the Debye temperature. Cahill's model gives the conductivity of a glass, and Slack's formula a rough one for the crystal, with no scattering calculated and the anharmonicity guessed from Poisson's ratio. In our test on 51 measured crystals, with r²SCAN's elastic constants, Slack's was typically off by a factor of 2.6, either way. The ground state's own program gives the stresses. Our own scripts fit the elastic constants to them, and apply the published formulas."}, "values": {"longitudinal_sound_speed_of_a_polycrystal_in_km/s": 3.35, "shear_sound_speed_of_a_polycrystal_in_km/s": 1.23, "Debye_mean_of_the_sound_speeds_in_km/s": 1.38, "highest_sound_speed_in_any_direction_in_km/s": 3.57, "lowest_sound_speed_in_any_direction_in_km/s": 1.01, "acoustic_impedance_of_a_polycrystal_in_MRayl": 18.7, "Debye_temperature_from_the_elastic_constants_in_K": 148, "least_lattice_thermal_conductivity_at_300_K_by_Cahill's_model_in_W/(m_K)": 0.41, "lattice_thermal_conductivity_at_300_K_by_Slack's_formula_in_W/(m_K)": 0.5}, "structure": {"cell": {"a": 5.546}, "sites": [["Ag", "4a", 0, 0, 0], ["Cl", "4b", 0.5, 0.5, 0.5]], "relaxed_in": "r²SCAN", "starting_structure": "a measured one from the Crystallography Open Database"}, "notes_on_the_results": {"notes": ["Sound, from the elastic constants by VASP's r²SCAN: in a polycrystal 3.35 km/s lengthwise and 1.23 in shear, from a bulk modulus of 51.3 GPa, a shear modulus of 8.5 GPa and a density of 5.58 g/cm³. Its acoustic impedance is 18.7 MRayl.", "The three waves' speeds in km/s are 3.57, 1.01 and 1.01 along a. Over all directions they range from 1.01 to 3.57.", "Debye temperature: 148 K, from a mean speed of 1.38 km/s, which is over the single crystal's directions and weights the slowest waves most.", "Cahill's model gives 0.41 W/(m K) at 300 K for the conductivity that its lattice would have as a glass, which is roughly the least that it could have.", "Slack's formula gives 0.46 W/(m K) at 300 K, for 2 atoms in the primitive cell and a Grüneisen parameter of 2.90, which is only guessed from Poisson's ratio, 0.42. No scattering of phonons was calculated."]}, "run_times": {"this_calculation": ["The learned potential PET-OMat, finite-difference Hessian to precondition DFT's relaxation, 2 runs (2 atoms): 1 s each on 4 vCPUs (AMD EPYC).", "VASP, r²SCAN relaxation in a fixed cell for the elastic constants, 2 runs (2 atoms, 432 k-points, 1 step): 30 to 34 s each on 4 vCPUs (AMD EPYC).", "Together these used 4.4 vCPU-minutes."]}}